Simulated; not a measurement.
{"series": "on Si₀.₅Ge₀.₅(100), with OH on each dimer's Si and H on its Ge, on alternate sides of the row: MMe₃ binds at O–H and loses Me as CH₄", "what_changes": "the central atom M", "about": "These values are gathered from the members' own records, and the series may have further members that aren't given here. A pair of members is compared in the methods that have both. The methods disagree on it if two put it in opposite orders, each by more than any stated margin, and it's otherwise too close to tell if one is within that margin. Signs are counted likewise. A percentage is null where the mean size is within the margin. Agreement between methods doesn't show that they're right.", "quantities": [{"quantity": "the barrier from the lowest earlier minimum on the surface to the saddle, in eV", "methods_and_checks": ["Plane-wave PAW DFT on slabs in the DFT code, with no zero-point terms. A learned potential proposed the structures, r²SCAN+rVV10 converged them, and any other method is a single point on those. This sort of step missed our check against measurements. Against 4 measured apparent activation energies, of silanes with silica's OH and of water with Al–CH₃, with zero-point terms added, r²SCAN+rVV10 was off by 0.27 eV on average (31% of their mean size), and too low in 2. On the same structures the error was 0.26 eV (30%) in HSE06-D3(BJ), 0.28 eV (33%) in rev-vdW-DF2, 0.48 eV (56%) in RPBE. Of 5 differences over 0.3 eV between those cases, r²SCAN+rVV10 had the right sign in 3, and was off by 0.45 eV (55%) on average. One reference was measured in supercritical CO₂, and one is our slope through two measured rates. No barrier of a metal precursor, or on a nitride, was checked. As a rough test of energies, one molecule's ligand exchanges in r²SCAN+rVV10 released this share of a whole cycle's measured heat, which includes the film's condensation: 72% for Al₂O₃. RPBE has no dispersion term, so can put a state that dispersion binds, as it does a large adsorbed molecule, far too high. The methods' agreement is therefore also counted without it. A value “on a cluster” is a hybrid's on the slab, corrected to the named method on a cluster that is cut from it, and so isn't independent of that hybrid's."], "members": [{"member": "Al (monomer)", "r²SCAN+rVV10": 0.57, "CCSD(T) on a cluster": 0.78, "HSE06-D3(BJ)": 0.63, "rev-vdW-DF2": 0.55, "RPBE": 0.49, "ωB97M-V": 0.75}, {"member": "In", "r²SCAN+rVV10": 0.73, "CCSD(T) on a cluster": 0.96, "HSE06-D3(BJ)": 0.81, "rev-vdW-DF2": 0.68, "RPBE": 0.72, "ωB97M-V": 0.95}], "agreement": {"margin": 0.03, "all methods but CCSD(T) on a cluster and RPBE": {"on_each_member's_sign": {"agree": 2, "disagree": 0}, "on_each_pair's_order": {"agree": 1, "disagree": 0}}, "all methods": {"on_each_member's_sign": {"agree": 2, "disagree": 0}, "on_each_pair's_order": {"agree": 1, "disagree": 0}}, "HSE06-D3(BJ) against r²SCAN+rVV10": {"on_each_member's_sign": {"agree": 2, "disagree": 0}, "on_each_pair's_order": {"agree": 1, "disagree": 0}, "mean_difference": 0.07, "mean_absolute_difference_as_percent_of_the_mean_size": 10.8, "mean_absolute_difference_in_changes_between_members_as_percent_of_their_mean_size": 12.5}, "rev-vdW-DF2 against r²SCAN+rVV10": {"on_each_member's_sign": {"agree": 2, "disagree": 0}, "on_each_pair's_order": {"agree": 1, "disagree": 0}, "mean_difference": -0.035, "mean_absolute_difference_as_percent_of_the_mean_size": 5.4, "mean_absolute_difference_in_changes_between_members_as_percent_of_their_mean_size": 18.8}, "ωB97M-V against r²SCAN+rVV10": {"on_each_member's_sign": {"agree": 2, "disagree": 0}, "on_each_pair's_order": {"agree": 1, "disagree": 0}, "mean_difference": 0.2, "mean_absolute_difference_as_percent_of_the_mean_size": 30.8, "mean_absolute_difference_in_changes_between_members_as_percent_of_their_mean_size": 25.0}, "CCSD(T) on a cluster against r²SCAN+rVV10": {"on_each_member's_sign": {"agree": 2, "disagree": 0}, "on_each_pair's_order": {"agree": 1, "disagree": 0}, "mean_difference": 0.22, "mean_absolute_difference_as_percent_of_the_mean_size": 33.8, "mean_absolute_difference_in_changes_between_members_as_percent_of_their_mean_size": 12.5}, "RPBE against r²SCAN+rVV10": {"on_each_member's_sign": {"agree": 2, "disagree": 0}, "on_each_pair's_order": {"agree": 1, "disagree": 0}, "mean_difference": -0.045, "mean_absolute_difference_as_percent_of_the_mean_size": 6.9, "mean_absolute_difference_in_changes_between_members_as_percent_of_their_mean_size": 43.7}}}, {"quantity": "the largest rise on the whole way from the reactants to the products, any desorption included, in eV", "methods_and_checks": ["Plane-wave PAW DFT on slabs in the DFT code, with no zero-point terms. A learned potential proposed the structures, r²SCAN+rVV10 converged them, and any other method is a single point on those. This sort of step missed our check against measurements. Against 4 measured apparent activation energies, of silanes with silica's OH and of water with Al–CH₃, with zero-point terms added, r²SCAN+rVV10 was off by 0.27 eV on average (31% of their mean size), and too low in 2. On the same structures the error was 0.26 eV (30%) in HSE06-D3(BJ), 0.28 eV (33%) in rev-vdW-DF2, 0.48 eV (56%) in RPBE. Of 5 differences over 0.3 eV between those cases, r²SCAN+rVV10 had the right sign in 3, and was off by 0.45 eV (55%) on average. One reference was measured in supercritical CO₂, and one is our slope through two measured rates. No barrier of a metal precursor, or on a nitride, was checked. As a rough test of energies, one molecule's ligand exchanges in r²SCAN+rVV10 released this share of a whole cycle's measured heat, which includes the film's condensation: 72% for Al₂O₃. RPBE has no dispersion term, so can put a state that dispersion binds, as it does a large adsorbed molecule, far too high. The methods' agreement is therefore also counted without it. A value “on a cluster” is a hybrid's on the slab, corrected to the named method on a cluster that is cut from it, and so isn't independent of that hybrid's."], "members": [{"member": "Al (monomer)", "r²SCAN+rVV10": 0.57, "CCSD(T) on a cluster": 0.78, "HSE06-D3(BJ)": 0.63, "rev-vdW-DF2": 0.55, "RPBE": 0.49, "ωB97M-V": 0.75}, {"member": "In", "r²SCAN+rVV10": 0.73, "CCSD(T) on a cluster": 0.96, "HSE06-D3(BJ)": 0.81, "rev-vdW-DF2": 0.68, "RPBE": 0.72, "ωB97M-V": 0.95}], "agreement": {"margin": 0.03, "all methods but CCSD(T) on a cluster and RPBE": {"on_each_member's_sign": {"agree": 2, "disagree": 0}, "on_each_pair's_order": {"agree": 1, "disagree": 0}}, "all methods": {"on_each_member's_sign": {"agree": 2, "disagree": 0}, "on_each_pair's_order": {"agree": 1, "disagree": 0}}, "HSE06-D3(BJ) against r²SCAN+rVV10": {"on_each_member's_sign": {"agree": 2, "disagree": 0}, "on_each_pair's_order": {"agree": 1, "disagree": 0}, "mean_difference": 0.07, "mean_absolute_difference_as_percent_of_the_mean_size": 10.8, "mean_absolute_difference_in_changes_between_members_as_percent_of_their_mean_size": 12.5}, "rev-vdW-DF2 against r²SCAN+rVV10": {"on_each_member's_sign": {"agree": 2, "disagree": 0}, "on_each_pair's_order": {"agree": 1, "disagree": 0}, "mean_difference": -0.035, "mean_absolute_difference_as_percent_of_the_mean_size": 5.4, "mean_absolute_difference_in_changes_between_members_as_percent_of_their_mean_size": 18.8}, "ωB97M-V against r²SCAN+rVV10": {"on_each_member's_sign": {"agree": 2, "disagree": 0}, "on_each_pair's_order": {"agree": 1, "disagree": 0}, "mean_difference": 0.2, "mean_absolute_difference_as_percent_of_the_mean_size": 30.8, "mean_absolute_difference_in_changes_between_members_as_percent_of_their_mean_size": 25.0}, "CCSD(T) on a cluster against r²SCAN+rVV10": {"on_each_member's_sign": {"agree": 2, "disagree": 0}, "on_each_pair's_order": {"agree": 1, "disagree": 0}, "mean_difference": 0.22, "mean_absolute_difference_as_percent_of_the_mean_size": 33.8, "mean_absolute_difference_in_changes_between_members_as_percent_of_their_mean_size": 12.5}, "RPBE against r²SCAN+rVV10": {"on_each_member's_sign": {"agree": 2, "disagree": 0}, "on_each_pair's_order": {"agree": 1, "disagree": 0}, "mean_difference": -0.045, "mean_absolute_difference_as_percent_of_the_mean_size": 6.9, "mean_absolute_difference_in_changes_between_members_as_percent_of_their_mean_size": 43.7}}}, {"quantity": "the saddle's energy from the gas, in eV", "methods_and_checks": ["Plane-wave PAW DFT on slabs in the DFT code, with no zero-point terms. A learned potential proposed the structures, r²SCAN+rVV10 converged them, and any other method is a single point on those. This sort of step missed our check against measurements. Against 4 measured apparent activation energies, of silanes with silica's OH and of water with Al–CH₃, with zero-point terms added, r²SCAN+rVV10 was off by 0.27 eV on average (31% of their mean size), and too low in 2. On the same structures the error was 0.26 eV (30%) in HSE06-D3(BJ), 0.28 eV (33%) in rev-vdW-DF2, 0.48 eV (56%) in RPBE. Of 5 differences over 0.3 eV between those cases, r²SCAN+rVV10 had the right sign in 3, and was off by 0.45 eV (55%) on average. One reference was measured in supercritical CO₂, and one is our slope through two measured rates. No barrier of a metal precursor, or on a nitride, was checked. As a rough test of energies, one molecule's ligand exchanges in r²SCAN+rVV10 released this share of a whole cycle's measured heat, which includes the film's condensation: 72% for Al₂O₃. RPBE has no dispersion term, so can put a state that dispersion binds, as it does a large adsorbed molecule, far too high. The methods' agreement is therefore also counted without it. A value “on a cluster” is a hybrid's on the slab, corrected to the named method on a cluster that is cut from it, and so isn't independent of that hybrid's."], "members": [{"member": "Al (monomer)", "r²SCAN+rVV10": -0.83, "CCSD(T) on a cluster": -0.67, "HSE06-D3(BJ)": -0.83, "rev-vdW-DF2": -0.68, "RPBE": 0.29, "ωB97M-V": -0.67}, {"member": "In", "r²SCAN+rVV10": -0.33, "CCSD(T) on a cluster": -0.11, "HSE06-D3(BJ)": -0.26, "rev-vdW-DF2": -0.19, "RPBE": 0.74, "ωB97M-V": -0.11}], "agreement": {"margin": 0.03, "all methods but CCSD(T) on a cluster and RPBE": {"on_each_member's_sign": {"agree": 2, "disagree": 0}, "on_each_pair's_order": {"agree": 1, "disagree": 0}}, "all methods": {"on_each_member's_sign": {"agree": 0, "disagree": 2}, "on_each_pair's_order": {"agree": 1, "disagree": 0}}, "HSE06-D3(BJ) against r²SCAN+rVV10": {"on_each_member's_sign": {"agree": 2, "disagree": 0}, "on_each_pair's_order": {"agree": 1, "disagree": 0}, "mean_difference": 0.035, "mean_absolute_difference_as_percent_of_the_mean_size": 6.0, "mean_absolute_difference_in_changes_between_members_as_percent_of_their_mean_size": 14.0}, "rev-vdW-DF2 against r²SCAN+rVV10": {"on_each_member's_sign": {"agree": 2, "disagree": 0}, "on_each_pair's_order": {"agree": 1, "disagree": 0}, "mean_difference": 0.145, "mean_absolute_difference_as_percent_of_the_mean_size": 25.0, "mean_absolute_difference_in_changes_between_members_as_percent_of_their_mean_size": 2.0}, "ωB97M-V against r²SCAN+rVV10": {"on_each_member's_sign": {"agree": 2, "disagree": 0}, "on_each_pair's_order": {"agree": 1, "disagree": 0}, "mean_difference": 0.19, "mean_absolute_difference_as_percent_of_the_mean_size": 32.8, "mean_absolute_difference_in_changes_between_members_as_percent_of_their_mean_size": 12.0}, "CCSD(T) on a cluster against r²SCAN+rVV10": {"on_each_member's_sign": {"agree": 2, "disagree": 0}, "on_each_pair's_order": {"agree": 1, "disagree": 0}, "mean_difference": 0.19, "mean_absolute_difference_as_percent_of_the_mean_size": 32.8, "mean_absolute_difference_in_changes_between_members_as_percent_of_their_mean_size": 12.0}, "RPBE against r²SCAN+rVV10": {"on_each_member's_sign": {"agree": 0, "disagree": 2}, "on_each_pair's_order": {"agree": 1, "disagree": 0}, "mean_difference": 1.09, "mean_absolute_difference_as_percent_of_the_mean_size": 188.8, "mean_absolute_difference_in_changes_between_members_as_percent_of_their_mean_size": 10.0}}}, {"quantity": "the adsorption energy, in eV", "methods_and_checks": ["Plane-wave PAW DFT on slabs in the DFT code, with no zero-point terms. A learned potential proposed the structures, r²SCAN+rVV10 converged them, and any other method is a single point on those. This sort of step missed our check against measurements. Against 4 measured apparent activation energies, of silanes with silica's OH and of water with Al–CH₃, with zero-point terms added, r²SCAN+rVV10 was off by 0.27 eV on average (31% of their mean size), and too low in 2. On the same structures the error was 0.26 eV (30%) in HSE06-D3(BJ), 0.28 eV (33%) in rev-vdW-DF2, 0.48 eV (56%) in RPBE. Of 5 differences over 0.3 eV between those cases, r²SCAN+rVV10 had the right sign in 3, and was off by 0.45 eV (55%) on average. One reference was measured in supercritical CO₂, and one is our slope through two measured rates. No barrier of a metal precursor, or on a nitride, was checked. As a rough test of energies, one molecule's ligand exchanges in r²SCAN+rVV10 released this share of a whole cycle's measured heat, which includes the film's condensation: 72% for Al₂O₃. RPBE has no dispersion term, so can put a state that dispersion binds, as it does a large adsorbed molecule, far too high. The methods' agreement is therefore also counted without it. A value “on a cluster” is a hybrid's on the slab, corrected to the named method on a cluster that is cut from it, and so isn't independent of that hybrid's."], "members": [{"member": "Al (monomer)", "r²SCAN+rVV10": -1.41, "CCSD(T) on a cluster": -1.45, "HSE06-D3(BJ)": -1.45, "rev-vdW-DF2": -1.23, "RPBE": -0.2, "ωB97M-V": -1.43}, {"member": "In", "r²SCAN+rVV10": -1.06, "CCSD(T) on a cluster": -1.07, "HSE06-D3(BJ)": -1.07, "rev-vdW-DF2": -0.87, "RPBE": 0.03, "ωB97M-V": -1.06}], "agreement": {"margin": 0.03, "all methods but CCSD(T) on a cluster and RPBE": {"on_each_member's_sign": {"agree": 2, "disagree": 0}, "on_each_pair's_order": {"agree": 1, "disagree": 0}}, "all methods": {"on_each_member's_sign": {"agree": 1, "disagree": 0, "too_close_to_tell": 1}, "on_each_pair's_order": {"agree": 1, "disagree": 0}}, "HSE06-D3(BJ) against r²SCAN+rVV10": {"on_each_member's_sign": {"agree": 2, "disagree": 0}, "on_each_pair's_order": {"agree": 1, "disagree": 0}, "mean_difference": -0.025, "mean_absolute_difference_as_percent_of_the_mean_size": 2.0, "mean_absolute_difference_in_changes_between_members_as_percent_of_their_mean_size": 8.6}, "rev-vdW-DF2 against r²SCAN+rVV10": {"on_each_member's_sign": {"agree": 2, "disagree": 0}, "on_each_pair's_order": {"agree": 1, "disagree": 0}, "mean_difference": 0.185, "mean_absolute_difference_as_percent_of_the_mean_size": 15.0, "mean_absolute_difference_in_changes_between_members_as_percent_of_their_mean_size": 2.9}, "ωB97M-V against r²SCAN+rVV10": {"on_each_member's_sign": {"agree": 2, "disagree": 0}, "on_each_pair's_order": {"agree": 1, "disagree": 0}, "mean_difference": -0.01, "mean_absolute_difference_as_percent_of_the_mean_size": 0.8, "mean_absolute_difference_in_changes_between_members_as_percent_of_their_mean_size": 5.7}, "CCSD(T) on a cluster against r²SCAN+rVV10": {"on_each_member's_sign": {"agree": 2, "disagree": 0}, "on_each_pair's_order": {"agree": 1, "disagree": 0}, "mean_difference": -0.025, "mean_absolute_difference_as_percent_of_the_mean_size": 2.0, "mean_absolute_difference_in_changes_between_members_as_percent_of_their_mean_size": 8.6}, "RPBE against r²SCAN+rVV10": {"on_each_member's_sign": {"agree": 1, "disagree": 0, "too_close_to_tell": 1}, "on_each_pair's_order": {"agree": 1, "disagree": 0}, "mean_difference": 1.15, "mean_absolute_difference_as_percent_of_the_mean_size": 93.1, "mean_absolute_difference_in_changes_between_members_as_percent_of_their_mean_size": 34.3}}}, {"quantity": "the reaction energy, in eV", "methods_and_checks": ["Plane-wave PAW DFT on slabs in the DFT code, with no zero-point terms. A learned potential proposed the structures, r²SCAN+rVV10 converged them, and any other method is a single point on those. This sort of step missed our check against measurements. Against 4 measured apparent activation energies, of silanes with silica's OH and of water with Al–CH₃, with zero-point terms added, r²SCAN+rVV10 was off by 0.27 eV on average (31% of their mean size), and too low in 2. On the same structures the error was 0.26 eV (30%) in HSE06-D3(BJ), 0.28 eV (33%) in rev-vdW-DF2, 0.48 eV (56%) in RPBE. Of 5 differences over 0.3 eV between those cases, r²SCAN+rVV10 had the right sign in 3, and was off by 0.45 eV (55%) on average. One reference was measured in supercritical CO₂, and one is our slope through two measured rates. No barrier of a metal precursor, or on a nitride, was checked. As a rough test of energies, one molecule's ligand exchanges in r²SCAN+rVV10 released this share of a whole cycle's measured heat, which includes the film's condensation: 72% for Al₂O₃. RPBE has no dispersion term, so can put a state that dispersion binds, as it does a large adsorbed molecule, far too high. The methods' agreement is therefore also counted without it. A value “on a cluster” is a hybrid's on the slab, corrected to the named method on a cluster that is cut from it, and so isn't independent of that hybrid's."], "members": [{"member": "Al (monomer)", "r²SCAN+rVV10": -2.17, "CCSD(T) on a cluster": -2.21, "HSE06-D3(BJ)": -2.16, "rev-vdW-DF2": -2.07, "RPBE": -1.48, "ωB97M-V": -2.15}, {"member": "In", "r²SCAN+rVV10": -1.63, "CCSD(T) on a cluster": -1.54, "HSE06-D3(BJ)": -1.57, "rev-vdW-DF2": -1.52, "RPBE": -0.95, "ωB97M-V": -1.49}], "agreement": {"margin": 0.03, "all methods but CCSD(T) on a cluster and RPBE": {"on_each_member's_sign": {"agree": 2, "disagree": 0}, "on_each_pair's_order": {"agree": 1, "disagree": 0}}, "all methods": {"on_each_member's_sign": {"agree": 2, "disagree": 0}, "on_each_pair's_order": {"agree": 1, "disagree": 0}}, "HSE06-D3(BJ) against r²SCAN+rVV10": {"on_each_member's_sign": {"agree": 2, "disagree": 0}, "on_each_pair's_order": {"agree": 1, "disagree": 0}, "mean_difference": 0.035, "mean_absolute_difference_as_percent_of_the_mean_size": 1.8, "mean_absolute_difference_in_changes_between_members_as_percent_of_their_mean_size": 9.3}, "rev-vdW-DF2 against r²SCAN+rVV10": {"on_each_member's_sign": {"agree": 2, "disagree": 0}, "on_each_pair's_order": {"agree": 1, "disagree": 0}, "mean_difference": 0.105, "mean_absolute_difference_as_percent_of_the_mean_size": 5.5, "mean_absolute_difference_in_changes_between_members_as_percent_of_their_mean_size": 1.9}, "ωB97M-V against r²SCAN+rVV10": {"on_each_member's_sign": {"agree": 2, "disagree": 0}, "on_each_pair's_order": {"agree": 1, "disagree": 0}, "mean_difference": 0.08, "mean_absolute_difference_as_percent_of_the_mean_size": 4.2, "mean_absolute_difference_in_changes_between_members_as_percent_of_their_mean_size": 22.2}, "CCSD(T) on a cluster against r²SCAN+rVV10": {"on_each_member's_sign": {"agree": 2, "disagree": 0}, "on_each_pair's_order": {"agree": 1, "disagree": 0}, "mean_difference": 0.025, "mean_absolute_difference_as_percent_of_the_mean_size": 3.4, "mean_absolute_difference_in_changes_between_members_as_percent_of_their_mean_size": 24.1}, "RPBE against r²SCAN+rVV10": {"on_each_member's_sign": {"agree": 2, "disagree": 0}, "on_each_pair's_order": {"agree": 1, "disagree": 0}, "mean_difference": 0.685, "mean_absolute_difference_as_percent_of_the_mean_size": 36.1, "mean_absolute_difference_in_changes_between_members_as_percent_of_their_mean_size": 1.9}}}]}